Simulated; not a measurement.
{"formula": "Sc2OsRh", "space_group": "Fm-3m", "property": "orbital make-up of the electronic states", "method": {"name": "r²SCAN, with Löwdin's projections of the states", "program": "our DFT code", "known_error": "In our tests on 61 crystals, our DFT code and VASP agreed within 0.05 eV on a centre and 1 point on a share nine times in ten, but another choice of orbitals often changes a share by 10 to 60% of itself, and typically moves a centre by 0.1 eV, or by 0.3 for an early metal's d and 0.7 for a metal's p."}, "notes": ["Our DFT code projects the states on free atoms' orbitals, made orthogonal by Löwdin's method, and our own script averages over energy, so counts and shares are approximate.", "A shell's centre is the mean energy of the middle 80% of its filled states, over all its element's atoms, and its marks are the means around their 10% and 90% points. Its count includes its share of the bonds, so a formally empty shell has one too.", "Energies are from the Fermi level, and states are counted down to −12 eV, or −17 for Sc 3d. A shell may have gaps between its marks, so its centre is a mean and needn't be a level. Weight in a distant band can pull a mark far out, and the centre too.", "Densities of states are of both spins, and are converged to about 5%, except beside narrow peaks and in dips. Those at the Fermi level are averaged over about 0.1 eV, so beside a steep edge they take in its tail.", "The rest of the states lies in shells that aren't named, such as most elements' outer s, or in no orbital, as between the atoms. Most metals' empty p shells aren't projected on, so their neighbours' counts and shares take in part of that weight.", "The d shell of Sc is wide enough to take in part of the neighbours' states, so its weight in the filled states and at the Fermi level can be too high.", "These states are calculated without spin–orbit coupling, which would split Os 5d."], "caution": "The crystal's structure or ground state is in some doubt; see the notes after the results.", "values": {"filled_shells": {"Sc 3d": {"electrons_per_atom": 1.8, "centre_eV": -2.09, "lower_mark_eV": -3.7, "upper_mark_eV": -0.5}, "Os 5d": {"electrons_per_atom": 7.3, "centre_eV": -1.75, "lower_mark_eV": -3.4, "upper_mark_eV": -0.7}, "Rh 4d": {"electrons_per_atom": 8.4, "centre_eV": -2.48, "lower_mark_eV": -3.6, "upper_mark_eV": -1.0}}, "states_at_the_fermi_level_per_eV_per_atom": 0.48, "mean_states_per_eV_per_atom_in_ranges_from_the_fermi_level": {"−1.5 to 0 eV": 1.25, "−0.3 to 0 eV": 0.52, "0 to 0.3 eV": 0.42, "0 to 1.5 eV": 0.36}, "shares_at_the_fermi_level_percent": {"Sc 3d": 42, "Os 5d": 17, "Rh 4d": 12, "the rest": 30}, "states_at_the_fermi_level_per_eV_per_atom_of_its_element": {"Sc 3d": 0.4, "Os 5d": 0.33, "Rh 4d": 0.22}}, "structure": {"cell": {"a": 6.408}, "sites": [["Sc", "8c", 0.25, 0.25, 0.25], ["Os", "4a", 0, 0, 0], ["Rh", "4b", 0.5, 0.5, 0.5]], "relaxed_in": "r²SCAN", "starting_structure": "a calculated one from the Materials Project"}, "ground_state": {"method": "r²SCAN", "program": "our DFT code", "energy_above_hull_meV_per_atom": 22, "magnetic_order": "none"}, "notes_on_the_results": {"notes": ["Within 1.5 eV of the Fermi level the density of states, per eV and atom and averaged over about 0.1 eV, is highest (2.19) at −1.35 eV. It stays above half of that from −1.68 to −0.63 eV, which reaches beyond those 1.5 eV. Within 1.5 eV of the Fermi level it is lowest (0.18) at +0.75 eV.", "The remaining notes are on the crystal's structure and ground state.", "Another structure of this formula, one from Alexandria in space group P4/mmm, lies 13 meV per atom below the crystal."]}, "run_times": {"this_property": ["Our DFT code, r²SCAN single point with density of states (4 atoms, 10×10×10 k-mesh, 18×18×18 k-mesh for the density of states): 7 s on 4 vCPUs (AMD EPYC)."]}}